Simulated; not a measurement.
{"formula": "MgMn2O4", "space_group": "I4_1/a", "property": "relaxed structure and formation energy", "method": {"name": "r²SCAN+U (U = 1.7 eV on Mn)", "program": "dft", "known_error": "On oxides and halides with a U in our tests, it missed measured formation enthalpies by 0.03 eV per atom and volumes by 1% on average. Its competing phases and elements may have used any of our builds. Put on one zero, their energies agreed within 0.13 meV per atom in nine of ten, but about one magnetic run in fifty ended in another state."}, "notes": ["A learned potential took the relaxation's first steps, and DFT finished it. No distortion of lower symmetry was looked for, except any that an order of spins or orbitals brings, so the crystal may be unstable against one.", "The hull is built from a list of measured and predicted phases of these elements, in the same method. Most of those were relaxed by a learned potential and then loosely by DFT, which in a few left the potential's cell as it was.", "The energies of the metals with a U, and of O₂, F₂ and Cl₂, each have a shift that is fitted to measured formation enthalpies.", "The formation energy is relative to hcp Mg, Mn's fitted energy and O₂'s fitted energy.", "The relaxed crystal is itself among the listed phases, one from the Materials Project.", "In our tests on oxides, the gap in r²SCAN with a U missed measured ones by 0.5 eV on average, and was about as often too wide as too narrow.", "r²SCAN+U can choose the wrong magnetic order, or give one to a crystal that really has none."], "caution": "Some of these results are doubtful; see the notes after them.", "structure": {"origin_choice": 2, "cell": {"a": 6.098, "c": 8.138}, "sites": [["Mg", "4a", 0, 0.25, 0.125], ["Mn", "8d", 0, 0, 0.5], ["O", "16f", 0.0294, 0.0146, 0.7343]], "relaxed_in": "r²SCAN+U (U = 1.7 eV on Mn)", "before_relaxation": {"source": "a calculated one from the Materials Project", "space_group": "I4_1/a", "origin_choice": 2, "cell": {"a": 6.152, "c": 8.348}, "sites": [["Mg", "4a", 0, 0.25, 0.125], ["Mn", "8d", 0, 0, 0.5], ["O", "16f", 0.032, 0.015, 0.7349]]}}, "values": {"formation_energy_eV_per_atom": -2.316, "energy_above_hull_meV_per_atom": 18, "band_gap_eV": 1.35, "gap_is_direct": false, "least_direct_gap_eV": 1.47, "density_g_per_cm3": 4.35, "volume_Å3_per_atom": 10.81, "magnetic_order": "antiferromagnetic", "kind_of_order_is_decided_in_this_method": true, "net_moment_μB_per_formula_unit": 0.0, "dimensions_of_bonding": 3, "is_polar": false, "nearest_neighbours_Å": {"Mn–O": 1.92, "Mg–O": 1.99}, "neighbours": {"Mg": "4 O at 1.99 Å [MgO₄ tetrahedron]", "Mn": "6 O (2 at 1.92, 2 at 1.97 and 2 at 2.23 Å) [MnO₆ octahedron, uneven bonds, angles 81 to 99°]", "O": "3 Mn (1 at 1.92, 1 at 1.97 and 1 at 2.23 Å) and 1 Mg at 1.99 Å"}, "shortest_distances_of_other_pairs_Å": {"Mn–Mn": 2.96, "Mg–Mn": 3.41, "Mg–Mg": 3.67}, "lowest_mixture_of_other_formulas": [{"formula": "MgMn5O8", "space_group": "I-4m2", "share_of_atoms": 0.667, "formation_energy_eV_per_atom": -2.196, "structure_is_from": "the Materials Project"}, {"formula": "Mg2MnO4", "space_group": "P4_122", "share_of_atoms": 0.333, "formation_energy_eV_per_atom": -2.598, "structure_is_by_analogy": true}], "energy_above_that_mixture_meV_per_atom": 14}, "measured": ["Measured on MgMn2O4 (phase not stated): saturation moment per atom 0.029 μB (4.2 K, approximate).", "Measured on MgMn2O4 (I41/amd): volume 10.88 Å³/atom (diffraction)."], "notes_on_the_results": {"notes": ["Through its 4 O, Mg shares corners with 12 Mn. Through its 6 O, Mn shares edges with 6 Mn, and corners with 6 Mg.", "The crystal lies 18 meV per atom above another structure of this formula, a measured one (COD 1528844) in space group I4_1/amd. That structure has a formation energy of −2.335 eV per atom and 11.0 Å³ per atom, and is listed with 14 atoms in its primitive cell. On its own mesh of k-points, that structure's gap is 1.7 eV in r²SCAN+U (a full calculation may find another magnetic order, and a gap that differs by about 1 eV).", "In rougher runs, whose k-points may differ, another magnetic order lies only 0.8 meV per Mn below the one that is given, and has a gap in r²SCAN+U that is about 0.4 eV wider.", "Occupations of the d shells' natural orbitals, out of 1 for each spin, with U = 1.7 eV on Mn: Mn, majority 1.00 × 2, 0.99, 0.98, 0.45 and minority 0.25, 0.15, 0.09, 0.07, 0.06.", "The electrons with a U may settle in several states, and this is the lowest that a search found in this cell.", "The band gap is indirect, from a point near k = (0, 0, 0.19) to a point near k = (0.1, 0.14, 0.95). The least direct gap lies at a point near k = (0.17, 0.78, 0). Here k is in the reciprocal axes of the conventional cell."]}, "run_times": {"relaxation_and_ground_state": ["The learned potential PET-OMat, first guess at the structure, which DFT may not use (14 atoms): 10 s on 4 vCPUs (AMD EPYC).", "r²SCAN+U single point, 10 runs (spin-polarised): from 6 s (14 atoms, 45 k-points, light settings) to 17 s (14 atoms, 4×4×4 k-mesh, light settings) on 4 vCPUs (AMD EPYC), summing to 2.1 min.", "r²SCAN+U single point, 4 runs (spin-polarised): from 9 s (28 atoms, 32 k-points, light settings) to 13 s (14 atoms, 288 k-points) on 16 vCPUs (AMD EPYC), summing to 43 s.", "r²SCAN+U search for the lowest filling of the orbitals, 2 runs (14 atoms, 16 k-points, spin-polarised, light settings): 10 to 18 s each on 4 vCPUs (AMD EPYC).", "r²SCAN+U relaxation, 3 runs (14 atoms, 4×4×4 k-mesh, spin-polarised): from 8 s (6 steps) to 16 s (5 steps) on 16 vCPUs (AMD EPYC), summing to 40 s.", "r²SCAN+U single point with band energies, 3 runs (14 atoms, 288 k-points, spin-polarised): from 14 s (bands at 47 k-points) to 19 s (bands at 135 k-points) on 16 vCPUs (AMD EPYC), summing to 49 s.", "Together these used 46 vCPU-minutes."]}}